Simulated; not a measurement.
{"material": "CoAl(110) on LaScO₃(100) (orthorhombic perovskite structure)", "family": "metal films on oxides and halides", "design": {"metal": "CoAl(110)", "substrate": "LaScO3(100)"}, "interface": "CoAl(110) on LaScO₃(100) (orthorhombic perovskite structure)", "metal_structure": "caesium chloride", "model": "A clean film on a clean face, at 0 K. It is strained to a common cell with at least six of its atoms to a layer, and never to a smaller one or a multiple of that, even where the two lattices match, so it usually meets the face at many different sites. The work of adhesion is the work to part them, or twice the metal's surface energy if that is less. The contact angle follows from it by the Young–Dupré equation.", "method": "r²SCAN+rVV10 with PAW at 450 eV, in the DFT code. The learned potential PET-MAD searched for the face's reconstruction and the film's placing, and DFT relaxed the lowest that it found, with the ceramic's lower half held and the film's outer layers rigid. There is no dipole correction. Each material's crystal and surface energy, and an insulator's band edges, were calculated once beforehand, and aren't among this design's timed runs.", "check_against_measurements": {"summary": "The work of adhesion was compared with published wetting, mostly read at second hand (Harding 1970, Ogino 1973, Li 1992, Gladkikh 2015, and others). Nearly all is of liquid drops, whose works were divided by 0.78, the median ratio of the liquids' measured tensions to the calculated surface energies. On 46 pairs, changes were 0.73 J/m² off, against 0.84 for predicting none, but changes of substrate alone were no better than predicting none, and Fe, Co and Ni on silica came out about 1 J/m² too low. So the least change is supported only for a change of metal. A single contact angle, fitted to all pairs, does better, at 0.60. Pairs that reacted in the laboratory were left out, though some are allowed here, such as Ti on MgO. The angle was not scored, and the height and the barrier are unchecked. Three pairs that were found later, on Y₂O₃ and BaTiO₃, were missed by 0.4 to 0.6 J/m², and leave those figures nearly as they are. Only 16 of the listed crystals were compared, so the rest are unchecked, as are films of Sb, Bi and compounds.", "properties": {"work of adhesion": {"bar": "missed, with an error in a change of 0.73 J/m² where at most 0.45 was allowed, and 73% of signs right where 80% were needed", "least_change_taken_as_resolved": "0.8 J/m²"}}, "failed": {"a work of adhesion's change between two substrates": "an error in a change of 0.68 J/m², against a bar of 0.45 and 0.60 for predicting no change"}}, "warnings": ["The film is perfectly ordered, and none of its elements is let gather at a face. Its contact angle is only formal."], "work_of_adhesion_J_per_m2": 1.48, "work_to_part_J_per_m2": 1.48, "work_to_part_before_sides_relax_J_per_m2": 1.79, "work_to_part_by_PET_MAD_J_per_m2": 1.13, "given_back_as_sides_relax_J_per_m2": {"film": 0.1, "ceramic": 0.21}, "contact_angle_degrees": 117, "metal_surface_energy_J_per_m2": 2.67, "ceramic_surface_energy_mean_of_both_faces_J_per_m2": 1.45, "first_layer_above_highest_ceramic_atom_angstrom": 2.05, "first_layer_to_nearest_ceramic_atom": {"Al–O": {"least_angstrom": 1.83, "mean_angstrom": 2.62, "film_atoms": 4, "film_atoms_near_the_least": 2, "near_means_within_angstrom": 0.35}, "Al–La": {"least_angstrom": 3.41, "mean_angstrom": 3.65, "film_atoms": 4, "film_atoms_near_the_least": 2, "near_means_within_angstrom": 0.35}, "Al–Sc": {"least_angstrom": 3.33, "mean_angstrom": 3.34, "film_atoms": 4, "film_atoms_near_the_least": 4, "near_means_within_angstrom": 0.35}, "Co–O": {"least_angstrom": 3.17, "mean_angstrom": 3.29, "film_atoms": 4, "film_atoms_near_the_least": 4, "near_means_within_angstrom": 0.35}, "Co–La": {"least_angstrom": 2.96, "mean_angstrom": 3.62, "film_atoms": 4, "film_atoms_near_the_least": 1, "near_means_within_angstrom": 0.35}, "Co–Sc": {"least_angstrom": 3.77, "mean_angstrom": 4.2, "film_atoms": 4, "film_atoms_near_the_least": 2, "near_means_within_angstrom": 0.35}}, "in_the_top_angstrom_of_a_cell_of_the_bare_face": "4 O, 1 La and 2 Sc", "area_angstrom2": 45.7, "film_principal_strains": [0.0127, 0.0052], "angle_as_laid_between_film_shortest_in_plane_bond_and_face_shortest_repeat_degrees": 54.9, "k_mesh": [5, 3, 1], "electron_barrier_with_HSE06_edges_eV": 2.53, "ceramic_HSE06_gap_on_its_mesh_eV": 5.86, "barrier_range_over_the_middle_atoms_eV": 0.23, "barrier_definition": "The bulk's HSE06 conduction edge, lined up on the electrostatic potential at the slab's middle atoms, less the slab's r²SCAN+rVV10 Fermi level. The range is the span of those atoms' line-ups. That span is between single sites of a thin, relaxed slab, and isn't the mean's error. In 173 test designs the innermost atoms alone moved the mean by at most about 0.25 eV.", "bulk_HSE06_and_r2SCAN_edges_seconds_on_16_CPUs": 309, "crystals": ["LaScO₃ is indexed in Pnma, with a = 5.776 Å, b = 8.071 Å, c = 5.665 Å, as DFT relaxed it. It started from the Crystallography Open Database's entry 1532823, which PET-MAD relaxed first.", "CoAl is indexed in Pm-3m, with a = 2.818 Å, as DFT relaxed it. It started from the Materials Project's entry mp-284, which PET-MAD relaxed first."], "structure_relaxed_by_PET_MAD": {"cell_angstrom": [[0.0, 5.665, 0.0], [-8.071, 0.0, 0.0], [0.0, 0.0, 29.558]], "elements": ["O", "O", "La", "O", "Sc", "Sc", "O", "La", "O", "O", "O", "O", "La", "O", "Sc", "Sc", "O", "La", "O", "O", "O", "O", "La", "O", "Sc", "Sc", "O", "La", "O", "O", "O", "O", "La", "O", "Sc", "Sc", "O", "La", "O", "O", "Al", "Al", "Al", "Al", "Co", "Co", "Co", "Co", "Al", "Al", "Al", "Al", "Co", "Co", "Co", "Co", "Al", "Al", "Al", "Al", "Co", "Co", "Co", "Co", "Al", "Al", "Al", "Al", "Co", "Co", "Co", "Co"], "positions_angstrom": [[-4.155, 0.891, 5.501], [-7.952, 0.891, 5.5], [-2.018, 0.109, 6.211], [-6.054, 3.338, 6.114], [-7.97, 2.668, 6.434], [-4.138, 2.668, 6.433], [-2.018, 2.457, 6.499], [-6.055, 5.635, 6.536], [-3.653, 4.466, 7.526], [-0.382, 4.466, 7.526], [-4.447, 1.719, 8.154], [-7.659, 1.718, 8.153], [-2.019, 2.933, 8.971], [-6.054, 5.099, 9.076], [-8.049, 5.636, 9.234], [-4.059, 5.636, 9.233], [-2.018, 0.529, 9.326], [-6.054, 2.774, 9.602], [-3.618, 3.99, 10.446], [-0.418, 3.99, 10.446], [-4.423, 1.145, 11.008], [-7.683, 1.144, 11.009], [-2.018, 5.624, 11.834], [-6.054, 3.361, 11.994], [-0.013, 2.829, 12.188], [-4.024, 2.829, 12.188], [-2.019, 2.297, 12.39], [-6.055, 0.052, 12.409], [-3.663, 4.586, 13.272], [-0.374, 4.585, 13.271], [-4.405, 1.742, 13.978], [-7.703, 1.74, 13.977], [-2.02, 2.809, 14.859], [-6.055, 5.224, 14.816], [-0.063, 5.616, 14.97], [-3.974, 5.616, 14.969], [-2.019, 0.495, 15.092], [-6.057, 2.907, 15.383], [-3.833, 3.864, 16.034], [-0.207, 3.862, 16.031], [-8.048, 6.858, 18.088], [-12.155, 6.858, 18.09], [-8.108, 3.996, 17.838], [-12.097, 3.996, 17.839], [-10.102, 5.519, 18.185], [-6.066, 5.454, 18.143], [-10.102, 8.184, 18.265], [-6.065, 8.236, 18.21], [-10.102, 6.836, 20.13], [-6.067, 6.833, 20.102], [-10.103, 4.028, 20.064], [-6.067, 4.026, 20.065], [-8.086, 5.407, 20.083], [-12.118, 5.407, 20.084], [-8.084, 8.286, 20.085], [-12.12, 8.286, 20.086], [-8.085, 6.846, 22.066], [-12.12, 6.846, 22.066], [-8.085, 4.014, 22.066], [-12.12, 4.014, 22.066], [-10.103, 5.43, 22.066], [-6.067, 5.43, 22.066], [-10.103, 8.262, 22.066], [-6.067, 8.262, 22.066], [-10.103, 6.846, 24.058], [-6.067, 6.846, 24.058], [-10.103, 4.014, 24.058], [-6.067, 4.014, 24.058], [-8.085, 5.43, 24.058], [-12.12, 5.43, 24.058], [-8.085, 8.262, 24.058], [-12.12, 8.262, 24.058]]}, "structure_relaxed_by_DFT": {"cell_angstrom": [[0.0, 5.665, 0.0], [-8.071, 0.0, 0.0], [0.0, 0.0, 29.558]], "elements": ["O", "O", "La", "O", "Sc", "Sc", "O", "La", "O", "O", "O", "O", "La", "O", "Sc", "Sc", "O", "La", "O", "O", "O", "O", "La", "O", "Sc", "Sc", "O", "La", "O", "O", "O", "O", "La", "O", "Sc", "Sc", "O", "La", "O", "O", "Al", "Al", "Al", "Al", "Co", "Co", "Co", "Co", "Al", "Al", "Al", "Al", "Co", "Co", "Co", "Co", "Al", "Al", "Al", "Al", "Co", "Co", "Co", "Co", "Al", "Al", "Al", "Al", "Co", "Co", "Co", "Co"], "positions_angstrom": [[-4.155, 0.891, 5.501], [-7.952, 0.891, 5.5], [-2.018, 0.109, 6.211], [-6.054, 3.338, 6.114], [-7.97, 2.668, 6.434], [-4.138, 2.668, 6.433], [-2.018, 2.457, 6.499], [-6.055, 5.635, 6.536], [-3.653, 4.466, 7.526], [-0.382, 4.466, 7.526], [-4.447, 1.719, 8.154], [-7.659, 1.718, 8.153], [-2.019, 2.933, 8.971], [-6.054, 5.099, 9.076], [-8.049, 5.636, 9.234], [-4.059, 5.636, 9.233], [-2.018, 0.529, 9.326], [-6.054, 2.774, 9.602], [-3.618, 3.99, 10.446], [-0.418, 3.99, 10.446], [-4.421, 1.144, 10.998], [-7.689, 1.144, 10.997], [-2.02, 5.626, 11.865], [-6.055, 3.348, 12.01], [-0.017, 2.827, 12.174], [-4.022, 2.827, 12.174], [-2.02, 2.314, 12.346], [-6.056, 0.049, 12.396], [-3.683, 4.566, 13.269], [-0.356, 4.567, 13.268], [-4.4, 1.744, 13.956], [-7.712, 1.744, 13.956], [-2.021, 2.816, 14.829], [-6.056, 5.249, 14.778], [-0.063, 5.631, 14.961], [-3.978, 5.63, 14.962], [-2.021, 0.498, 14.954], [-6.057, 2.936, 15.274], [-3.824, 3.886, 16.03], [-0.22, 3.887, 16.027], [-8.072, 6.832, 18.085], [-12.126, 6.831, 18.086], [-8.066, 3.961, 17.84], [-12.13, 3.962, 17.842], [-10.098, 5.46, 18.182], [-6.063, 5.459, 18.162], [-10.098, 8.19, 18.251], [-6.062, 8.169, 18.199], [-10.099, 6.81, 20.109], [-6.064, 6.808, 20.107], [-10.099, 3.997, 20.062], [-6.064, 3.99, 20.041], [-8.081, 5.383, 20.067], [-12.117, 5.383, 20.067], [-8.082, 8.252, 20.083], [-12.117, 8.252, 20.084], [-8.082, 6.819, 22.054], [-12.117, 6.819, 22.054], [-8.082, 3.986, 22.054], [-12.117, 3.986, 22.054], [-10.1, 5.403, 22.054], [-6.064, 5.403, 22.054], [-10.1, 8.235, 22.054], [-6.064, 8.235, 22.054], [-10.1, 6.819, 24.047], [-6.064, 6.819, 24.047], [-10.1, 3.986, 24.047], [-6.064, 3.986, 24.047], [-8.082, 5.403, 24.047], [-12.117, 5.403, 24.047], [-8.082, 8.235, 24.047], [-12.117, 8.235, 24.047]]}, "run_times": ["search of a film's placings with PET-MAD (72 atoms): 66 s on 16 vCPUs (AMD EPYC).", "r²SCAN+rVV10 relaxation of a slab, 5 runs (32 to 72 atoms): 24 to 183 s each on 16 vCPUs (AMD EPYC, Intel Xeon).", "r²SCAN+rVV10 levels of a slab (72 atoms): 50 s on 16 vCPUs (AMD EPYC)."]}